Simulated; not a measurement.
{"formula": "Mg2CoIn", "space_group": "Cmcm", "property": "magnetic moments under pressure", "method": {"name": "r²SCAN, from cells of slightly less and more volume with the shape and atoms relaxed, at 0 K", "program": "dft", "known_error": "In our tests of r²SCAN on three strongly magnetic metals, the net moment's fall with pressure was within 12% of the measured one in two of them, but three times too small in YFe₂, and in 29 crystals whose d ln m/d ln V was 1 or more, another meta-GGA found no magnetic order in half, and typically differed by a factor of two in the rest."}, "notes": ["The remaining notes are on the crystal's structure and ground state.", "r²SCAN puts the magnetic metals Cr, Fe and Co too low in energy beside many of their compounds, so one that has been made can seem unstable, most of all where that element is among its competing phases.", "r²SCAN can give a metal moments that are too large, or that the real one lacks, and can choose the wrong order."], "caution": "The crystal's structure or ground state is in some doubt; see the notes after the results.", "values": {"log_moment_slope_with_log_volume": 1.32, "hydrostatic_bulk_modulus_GPa": 54.6}, "structure": {"cell": {"a": 4.416, "b": 8.103, "c": 8.586}, "sites": [["Mg", "8f", 0, 0.1653, 0.077], ["Co", "4c", 0, 0.8178, 0.25], ["In", "4c", 0, 0.4934, 0.25]], "relaxed_in": "r²SCAN", "starting_structure": "a guess, made by putting other elements into a known structure and scaling its cell"}, "ground_state": {"method": "r²SCAN", "program": "dft", "energy_above_hull_meV_per_atom": 153, "magnetic_order": "ferromagnetic", "kind_of_order_is_decided_in_this_method": false}, "notes_on_the_results": {"notes": ["With 2% less and more volume (steps of 0.02 in ln V), and the shape and atoms relaxed, in the same magnetic order, the pressure changes by +1.12 and −1.07 GPa, which is a bulk modulus of 54.6 GPa. Each 1% of volume changes a by 0.25%, b by 0.27% and c by 0.48%.", "The integral of the spin density's size, which is 0.47 μB per atom, changes by −2.93% when squeezed and by +2.36% when stretched, so d ln m/d ln V is 1.32. The net moment changes by −0.039 and +0.031 μB per formula unit.", "The remaining notes are on the crystal's structure and ground state.", "The crystal's relaxation began in space group P6_3/mmc with 8 atoms in the primitive cell, and didn't keep that symmetry.", "The magnetic order is undecided, since an order that lay near or below parallel spins in rougher runs has no final run on this structure."]}, "run_times": {"this_property": ["r²SCAN relaxation in a fixed cell, 8 runs (32 atoms, 150 k-points, spin-polarised): from 95 s (1 step) to 3.5 min (3 steps) on 16 vCPUs, summing to 19 min."]}}